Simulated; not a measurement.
{"formula": "MgMo2O2(PO4)2", "space_group": "P1", "property": "electric field gradients and quadrupole couplings", "method": {"name": "r²SCAN+U (U = 2.7 eV on Mo)", "program": "dft", "known_error": "In our tests on 74 crystals, none a known magnet or with a U, 83 quadrupole couplings lay typically 10% from the measured ones, but small ones can be far off, and in four salts with nearly degenerate d orbitals Fe's Mössbauer splittings were mostly 1.6 to 3 times too large."}, "notes": ["The gradients are for atoms at rest. Vzz is the tensor's principal value of largest size. A coupling is the size of eQVzz/h, for the isotope's tabulated quadrupole moment Q (Stone, IAEA, INDC(NDS)-0833, 2021). A site's number counts its element's sites in the structure's order.", "The gradients are those of the magnetic state, whose order, uneven filling of the orbitals or slight distortion can give a site a gradient or an asymmetry that the structure's symmetry forbids. Where it makes a site's atoms differ, the largest is given. An NQR line leaves out the hyperfine field of that order, which would split it.", "The remaining notes are on the crystal's structure and ground state.", "The gap in r²SCAN+U may be too narrow, but a U on Mo or W can also open a gap in a crystal that is really a metal.", "r²SCAN+U can choose the wrong magnetic order, or give one to a crystal that really has none."], "caution": "Some of these results are doubtful; see the notes after them.", "values": {"sites": {"Mg": {"Vzz_1e21_V_per_m2": 1.95, "asymmetry": 0.8, "Vzz_axis": "at 83° to its shortest bond (to O)", "isotope": "25Mg", "quadrupole_coupling_size_MHz": 9.4, "highest_NQR_line_MHz": 2.57}, "Mo1": {"Vzz_1e21_V_per_m2": 5.55, "asymmetry": 0.56, "isotope": "95Mo", "quadrupole_coupling_size_MHz": 2.95, "highest_NQR_line_MHz": 0.84}, "Mo2": {"Vzz_1e21_V_per_m2": -16.0, "asymmetry": 0.28, "isotope": "95Mo", "quadrupole_coupling_size_MHz": 8.5, "highest_NQR_line_MHz": 2.51}, "P1": {"Vzz_1e21_V_per_m2": 2.92, "asymmetry": 0.65}, "P2": {"Vzz_1e21_V_per_m2": 2.04, "asymmetry": 0.96}, "O1": {"Vzz_1e21_V_per_m2": 10.5, "asymmetry": 0.31, "isotope": "17O", "quadrupole_coupling_size_MHz": 6.48, "highest_NQR_line_MHz": 1.91}, "O2": {"Vzz_1e21_V_per_m2": 10.7, "asymmetry": 0.11, "isotope": "17O", "quadrupole_coupling_size_MHz": 6.62, "highest_NQR_line_MHz": 1.98}, "O3": {"Vzz_1e21_V_per_m2": 10.3, "asymmetry": 0.22, "isotope": "17O", "quadrupole_coupling_size_MHz": 6.39, "highest_NQR_line_MHz": 1.9}, "O4": {"Vzz_1e21_V_per_m2": 8.98, "asymmetry": 0.8, "isotope": "17O", "quadrupole_coupling_size_MHz": 5.56, "highest_NQR_line_MHz": 1.52}, "O5": {"Vzz_1e21_V_per_m2": 10.5, "asymmetry": 0.17, "isotope": "17O", "quadrupole_coupling_size_MHz": 6.47, "highest_NQR_line_MHz": 1.93}, "O6": {"Vzz_1e21_V_per_m2": 3.61, "asymmetry": 0.81, "isotope": "17O", "quadrupole_coupling_size_MHz": 2.23, "highest_NQR_line_MHz": 0.61}, "O7": {"Vzz_1e21_V_per_m2": 1.67, "asymmetry": 0.94, "isotope": "17O", "quadrupole_coupling_size_MHz": 1.03, "highest_NQR_line_MHz": 0.276}, "O8": {"Vzz_1e21_V_per_m2": 10.6, "asymmetry": 0.26, "isotope": "17O", "quadrupole_coupling_size_MHz": 6.55, "highest_NQR_line_MHz": 1.94}, "O9": {"Vzz_1e21_V_per_m2": 9.65, "asymmetry": 0.61, "isotope": "17O", "quadrupole_coupling_size_MHz": 5.97, "highest_NQR_line_MHz": 1.69}, "O10": {"Vzz_1e21_V_per_m2": 9.84, "asymmetry": 0.37, "isotope": "17O", "quadrupole_coupling_size_MHz": 6.09, "highest_NQR_line_MHz": 1.78}}}, "structure": {"cell": {"a": 5.269, "b": 5.411, "c": 7.33, "alpha": 108.52, "beta": 108.82, "gamma": 93.04}, "sites": [["Mg", "1a", 0, 0, 0], ["Mo", "1a", 0.6827, 0.4416, 0.0723], ["Mo", "1a", 0.6819, 0.9488, 0.5586], ["P", "1a", 0.078, 0.5503, 0.7944], ["P", "1a", 0.3093, 0.3347, 0.3523], ["O", "1a", 0.0191, 0.7889, 0.7213], ["O", "1a", 0.3727, 0.1203, 0.4485], ["O", "1a", 0.3824, 0.5639, 0.8768], ["O", "1a", 0.3886, 0.2548, 0.1557], ["O", "1a", 0.4246, 0.6121, 0.5029], ["O", "1a", 0.6775, 0.0972, 0.833], ["O", "1a", 0.7229, 0.7728, 0.3213], ["O", "1a", 0.9299, 0.2885, 0.626], ["O", "1a", 0.9745, 0.6207, 0.9815], ["O", "1a", 0.9935, 0.2834, 0.2533]], "relaxed_in": "r²SCAN+U (U = 2.7 eV on Mo)", "starting_structure": "a calculated one from the Materials Project"}, "ground_state": {"method": "r²SCAN+U", "program": "dft", "energy_above_hull_meV_per_atom": 106, "magnetic_order": "antiferromagnetic"}, "notes_on_the_results": {"notes": ["Where the asymmetry is near 1, Vzz's sign and axis say little.", "The remaining notes are on the crystal's structure and ground state.", "Another structure of this formula, one from the Materials Project in space group P-1, lies 69 meV per atom below the crystal.", "The electrons with a U may settle in several states, and this is the lowest that a search found in this cell."]}, "run_times": {"this_property": ["r²SCAN+U single point with electric field gradients (30 atoms, 144 k-points, spin-polarised): 2.0 min on 16 vCPUs (Intel Xeon)."]}}